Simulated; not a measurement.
{"formula": "Hf2Se3", "space_group": "Cc", "property": "orbital make-up of the electronic states", "method": {"name": "r²SCAN, with Löwdin's projections of the states", "program": "our DFT code", "known_error": "In our tests on 61 crystals, our DFT code and VASP agreed within 0.05 eV on a centre and 1 point on a share nine times in ten, but another choice of orbitals often changes a share by 10 to 60% of itself, and typically moves a centre by 0.1 eV, or by 0.3 for an early metal's d and 0.7 for a metal's p."}, "notes": ["Our DFT code projects the states on free atoms' orbitals, made orthogonal by Löwdin's method, and our own script averages over energy, so counts and shares are approximate.", "A shell's centre is the mean energy of the middle 80% of its filled states, over all its element's atoms, and its marks are the means around their 10% and 90% points. Its count includes its share of the bonds, so a formally empty shell has one too.", "Energies are from the Fermi level, and states are counted down to −17 eV. A shell may have gaps between its marks, so its centre is a mean and needn't be a level. Weight in a distant band can pull a mark far out, and the centre too.", "Densities of states are of both spins, and are converged to about 5%, except beside narrow peaks and in dips. Those at the Fermi level are averaged over about 0.1 eV, so beside a steep edge they take in its tail.", "The rest of the states lies in shells that aren't named, such as most elements' outer s, or in no orbital, as between the atoms. Most metals' empty p shells aren't projected on, so their neighbours' counts and shares take in part of that weight.", "These states are calculated without spin–orbit coupling, which would split Hf 5d and Se 4p."], "caution": "The crystal's structure or ground state is in some doubt; see the notes after the results.", "structure": {"cell": {"a": 11.178, "b": 6.45, "c": 13.072, "beta": 106.54}, "sites": [["Hf", "4a", 0, 0.0855, 0], ["Hf", "4a", 0.0779, 0.4153, 0.233], ["Hf", "4a", 0.1675, 0.4184, 0.4998], ["Hf", "4a", 0.3261, 0.087, -0.0018], ["Se", "4a", 0.0393, 0.2396, 0.6267], ["Se", "4a", 0.12, 0.0828, 0.3679], ["Se", "4a", 0.2156, 0.2428, 0.1302], ["Se", "4a", 0.2894, 0.4165, 0.8676], ["Se", "4a", 0.3689, 0.2527, 0.6275], ["Se", "4a", 0.4551, 0.0825, 0.3719]], "relaxed_in": "r²SCAN", "starting_structure": "a calculated one from the Materials Project"}, "values": {"filled_shells": {"Hf 5d": {"electrons_per_atom": 3.0, "centre_eV": null, "lower_mark_eV": null, "upper_mark_eV": -0.3}, "Se 4p": {"electrons_per_atom": 4.5, "centre_eV": -4.43, "lower_mark_eV": -6.3, "upper_mark_eV": -2.8}}, "states_at_the_fermi_level_per_eV_per_atom": 0.44, "mean_states_per_eV_per_atom_in_ranges_from_the_fermi_level": {"−1.5 to 0 eV": 0.27, "−0.3 to 0 eV": 0.48, "0 to 0.3 eV": 0.44, "0 to 1.5 eV": 0.46}, "shares_at_the_fermi_level_percent": {"Hf 5d": 81, "Se 4p": 14, "the rest": 5}, "states_at_the_fermi_level_per_eV_per_atom_of_its_element": {"Hf 5d": 0.89, "Se 4p": 0.1}}, "ground_state": {"method": "r²SCAN", "program": "our DFT code", "energy_above_hull_meV_per_atom": 18, "magnetic_order": "none"}, "notes_on_the_results": {"notes": ["Part of Hf 5d lies far down, among the s bands, which pull its lower mark down to −10.7 eV, and can pull its centre too, which comes out at −3.78 eV, so neither is given as a value.", "Within 1.5 eV of the Fermi level the density of states, per eV and atom and averaged over about 0.1 eV, is highest (0.70) at +1.25 eV. Unaveraged, it is under 0.002, as in a gap or a very light band, from about −1.68 to −1.33 eV.", "The remaining notes are on the crystal's structure and ground state.", "Learned potentials relaxed some other structures of this formula and put them higher, and DFT didn't calculate them, so one may still be lower."]}, "run_times": {"this_property": ["Our DFT code, r²SCAN single point with density of states (20 atoms, 147 k-points, 864-point k-mesh for the density of states): 5.5 min on 16 vCPUs (AMD EPYC)."]}}